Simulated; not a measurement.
{"formula": "ZrAl3", "space_group": "I4/mmm", "property": "relaxed structure and ground state", "method": {"name": "rVV10", "program": "VASP 6.6.1", "in_general": "The crystal is relaxed with density functional theory in VASP, a plane-wave PAW code, using rVV10, a nonlocal van der Waals functional, with spin. DFT starts from a learned potential's guess (PET-MAD or PET-OMat) where that lies near the starting structure, and from the starting structure too where the guess goes far. A few collinear magnetic orders are tried wherever a moment survives, and the relaxation keeps the starting symmetry unless such an order lowers it. All this is at 0 K, for perfectly ordered crystals, without zero-point energy, spin–orbit coupling or a Hubbard U. VASP gives the energies, forces and stresses, and our own optimiser moves the atoms and the cell, with the stress corrected for the finite cutoff."}, "structure": {"cell": {"a": 4.019, "c": 17.338}, "sites": [["Zr", "4e", 0, 0, 0.1189], ["Al", "4c", 0, 0.5, 0], ["Al", "4d", 0, 0.5, 0.25], ["Al", "4e", 0, 0, 0.3748]], "relaxed_in": "rVV10", "starting_structure": "a measured one from the Crystallography Open Database", "before_relaxation": {"space_group": "I4/mmm", "cell": {"a": 3.999, "c": 17.283}, "sites": [["Zr", "4e", 0, 0, 0.1189], ["Al", "4c", 0, 0.5, 0], ["Al", "4d", 0, 0.5, 0.25], ["Al", "4e", 0, 0, 0.375]]}}, "values": {"volume_Å3_per_atom": 17.5, "density_g_per_cm3": 4.08, "formation_energy_eV_per_atom": -0.48, "band_gap_eV": 0.0, "magnetic_order": "none"}, "measured": ["Measured at an unlisted temperature: a = 3.999 Å and c = 17.283 Å (Ma et al., Acta Crystallographica B, 1992; COD 2100751). The relaxed volume is 1.3% larger. In the measured cell, the relaxed fractional coordinates put every atom within 0.01 Å of its measured place."], "notes_on_the_results": {"notes": ["Relaxed ZrAl₃: space group I4/mmm, 8 atoms in the primitive cell, 17.50 Å³ per atom, 4.08 g/cm³", "Neighbours: Zr has 12 Al (4 at 2.84, 4 at 2.88 and 4 at 3.03 Å) [cuboctahedron]. Al1 has 8 Al (4 at 2.84 and 4 at 2.96 Å) and 4 Zr at 2.88 Å [cuboctahedron]. Al2 has 8 Al (4 at 2.84 and 4 at 2.95 Å) and 4 Zr at 3.03 Å [cuboctahedron]. Al3 has 4 Zr at 2.84 Å and 8 Al (4 at 2.95 and 4 at 2.96 Å) [cuboctahedron].", "Formation energy: −0.480 eV per atom, from hcp Zr (space group P6_3/mmc) and fcc Al (space group Fm-3m).", "Magnetism: no moments survive from a start with parallel spins.", "Band gap (rVV10): none, so it is a metal. Its electrons could fill whole bands, but these overlap the next by at least 1.95 eV. The density of states at the Fermi level, averaged over about 0.1 eV, is 0.25 per eV per atom."]}, "run_times": {"this_calculation": ["VASP, rVV10 single point, 2 runs (8 atoms): 37 s (75 k-points, spin-polarised, light settings) and 60 s (400 k-points) on 16 vCPUs (AMD EPYC).", "The learned potential PET-OMat, finite-difference Hessian to precondition DFT's relaxation, 2 runs (8 atoms): 10 to 14 s each on 4 vCPUs (Intel Xeon).", "VASP, rVV10 relaxation, 2 runs (8 atoms): 82 s (128 k-points, 4 steps) and 83 s (400 k-points, 3 steps) on 16 vCPUs.", "VASP, rVV10 single point with band energies (8 atoms, 400 k-points, bands at 87 k-points): 53 s on 16 vCPUs (AMD EPYC).", "Together these used 86 vCPU-minutes."]}}